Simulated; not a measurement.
{"material": "amorphous Ge₀.₉Be₀.₁O₁.₉ on 4H-SiC", "family": "amorphous insulators on GaN and silicon carbide", "design": {"channel": "4H-SiC", "host": "Ge", "guest": "Be", "share": 0.1, "nitrogen": 0}, "what": "one cell of amorphous Ge₀.₉Be₀.₁O₁.₉", "formula": "Be4Ge36O76", "method": "Quenched from the melt with the learned potential PET-MAD, which also gave the vibrations, and relaxed with its cell in r²SCAN (our DFT code). The gap with vibrations is from one snapshot, so its difference from the gap at rest is noisy. A gap is at Γ. It passes over one filled level for every 20 anions, and up to as many empty ones that are spread over fewer than ten atoms. The optical permittivity is from r²SCAN in VASP.", "check_against_measurements": {"summary": "Barriers for holes were compared with 18 photoemission values from three groups, mostly of simple oxides on GaN. A change of insulator within one group's values was 0.63 eV off, against 1.03 eV for predicting no change, but among the metal oxides alone it was hardly better than predicting no change. Barriers for electrons failed the same check (1.6 eV off, no better than no change), and oxynitrides, the interface's own dipole and the other properties are unchecked.", "properties": {"barrier for holes": {"bar": "missed, with an error in a change of 0.63 eV, where 0.5 was allowed and predicting no change gives 1.03", "least_change_taken_as_resolved": "0.65 eV"}}, "failed": {"barrier for electrons": "an error in a change of 1.63 eV, against a bar of 0.50 and 1.60 for predicting no change"}}, "known_limit": "Against 12 measured cases on GaN and SiC, ten of this method's conduction edges were within about 0.8 eV, as often high as low. MgO's was about 3 eV too low, and that of an oxide of Al and Ti 1.5 eV too high. So a change in the barrier for electrons between insulators was no better than predicting none.", "caveats": ["By our own rule, a cell is partly crystallised if its cations' strongest Bragg peak is over half a perfect crystal's. Glassy ones have 0.15 to 0.4 of it, and some lie between.", "The hybrid's gaps of these glasses can miss those of real films by about 2 eV either way. Silica's is 9.9 eV against a measured 8.9 (Afanas'ev and Stesmans, 2000), and MgO's barriers on GaN are 2.3 eV for holes and 0.1 for electrons, against a measured 1.2 and 2.8 (Supardan and colleagues, 2019)."], "quench_ps": 14.7, "partly_crystallised": false, "density_g_cm3": 3.412, "optical_permittivity_zz": 2.519, "gap_ev": {"r2scan": 3.344, "hse06": 4.525, "dielectric_dependent_pbe0": 6.832, "dielectric_dependent_pbe0_with_vibrations": 6.413}, "cations": {"Be": {"anions_around": 3.5, "median_bond_angstrom": 1.543}, "Ge": {"anions_around": 4.028, "median_bond_angstrom": 1.749}}, "largest_force_left_ev_angstrom": 0.064, "structure_from_learned_potential": {"lattice_angstrom": [[12.335, 0.0, 0.0], [0.0, 12.335, 0.0], [0.0, 0.0, 12.335]], "sites_fractional": [["O", 0.9702, 0.996, 0.7972], ["O", 0.3486, 0.3512, 0.7399], ["O", 0.8264, 0.1541, 0.9108], ["O", 0.7275, 0.5289, 0.3058], ["O", 0.2995, 0.556, 0.1253], ["O", 0.3201, 0.9199, 0.6003], ["O", 0.8942, 0.583, 0.1497], ["Ge", 0.9525, 0.4201, 0.7765], ["O", 0.7559, 0.1346, 0.1234], ["O", 0.9119, 0.2069, 0.2547], ["O", 0.6662, 0.8362, 0.3755], ["O", 0.8168, 0.2578, 0.4759], ["O", 0.6433, 0.0325, 0.8366], ["O", 0.7206, 0.7372, 0.1818], ["Ge", 0.2958, 0.6167, 0.9986], ["O", 0.0466, 0.8071, 0.1358], ["Ge", 0.3005, 0.4875, 0.4102], ["Ge", 0.4419, 0.9858, 0.5975], ["O", 0.3478, 0.4249, 0.5279], ["O", 0.1638, 0.667, 0.9904], ["O", 0.2233, 0.8902, 0.9845], ["Ge", 0.0511, 0.2666, 0.5945], ["Ge", 0.3146, 0.1403, 0.4549], ["Ge", 0.7612, 0.6089, 0.1911], ["Ge", 0.8379, 0.0668, 0.0231], ["O", 0.75, 0.0773, 0.3517], ["Ge", 0.3636, 0.8993, 0.2314], ["O", 0.044, 0.2982, 0.4563], ["O", 0.4566, 0.0709, 0.7131], ["Ge", 0.3635, 0.8594, 0.9854], ["Ge", 0.3226, 0.3982, 0.8711], ["Ge", 0.1132, 0.7976, 0.2607], ["O", 0.0583, 0.8996, 0.3453], ["O", 0.014, 0.8063, 0.9144], ["O", 0.8263, 0.9357, 0.9743], ["O", 0.7273, 0.2992, 0.2599], ["Be", 0.1654, 0.6434, 0.4401], ["O", 0.0956, 0.2493, 0.088], ["O", 0.4364, 0.9157, 0.8776], ["O", 0.7121, 0.7614, 0.5927], ["Ge", 0.6159, 0.8081, 0.5001], ["O", 0.8266, 0.81, 0.785], ["Ge", 0.6968, 0.3935, 0.7983], ["O", 0.709, 0.3831, 0.6536], ["O", 0.9284, 0.33, 0.6575], ["Be", 0.6823, 0.8335, 0.2536], ["O", 0.3376, 0.4427, 0.2871], ["O", 0.8744, 0.3417, 0.1005], ["O", 0.9962, 0.5425, 0.7274], ["Ge", 0.675, 0.0672, 0.2302], ["Ge", 0.0309, 0.4357, 0.4095], ["Ge", 0.0954, 0.3477, 0.9862], ["Be", 0.2097, 0.9534, 0.5657], ["O", 0.1169, 0.11, 0.2578], ["O", 0.4429, 0.3587, 0.9334], ["O", 0.9686, 0.0847, 0.4368], ["O", 0.6016, 0.3139, 0.0481], ["Ge", 0.278, 0.3443, 0.6201], ["O", 0.436, 0.0811, 0.49], ["O", 0.4859, 0.534, 0.0584], ["Ge", 0.6628, 0.4191, 0.2393], ["Ge", 0.4244, 0.5181, 0.1939], ["O", 0.5182, 0.702, 0.4902], ["O", 0.5554, 0.142, 0.2431], ["O", 0.1592, 0.4956, 0.4189], ["O", 0.032, 0.139, 0.643], ["Ge", 0.9921, 0.9994, 0.656], ["Ge", 0.8327, 0.8109, 0.6424], ["O", 0.469, 0.1262, 0.9468], ["O", 0.9287, 0.7198, 0.5973], ["O", 0.0287, 0.3378, 0.8603], ["O", 0.6215, 0.486, 0.8733], ["O", 0.3454, 0.0357, 0.2641], ["Ge", 0.5886, 0.454, 0.0093], ["O", 0.3465, 0.2258, 0.3473], ["Ge", 0.432, 0.7025, 0.3796], ["O", 0.2275, 0.3251, 0.9437], ["Ge", 0.0843, 0.0326, 0.3718], ["O", 0.6944, 0.4954, 0.107], ["O", 0.995, 0.4199, 0.2769], ["Ge", 0.9101, 0.8875, 0.8684], ["O", 0.8714, 0.9435, 0.6015], ["O", 0.4193, 0.841, 0.3482], ["O", 0.9669, 0.0662, 0.0823], ["O", 0.3888, 0.2312, 0.1233], ["O", 0.1077, 0.6847, 0.338], ["Ge", 0.0086, 0.6062, 0.5968], ["O", 0.3863, 0.7217, 0.97], ["O", 0.7754, 0.1573, 0.6826], ["Ge", 0.4783, 0.2476, 0.0147], ["O", 0.1358, 0.6457, 0.5612], ["Ge", 0.7223, 0.1468, 0.8157], ["O", 0.5605, 0.9145, 0.579], ["O", 0.311, 0.6327, 0.4241], ["O", 0.8277, 0.4255, 0.8409], ["O", 0.6449, 0.2654, 0.8311], ["O", 0.2444, 0.8281, 0.2131], ["Ge", 0.4998, 0.0357, 0.8424], ["Ge", 0.7957, 0.278, 0.6123], ["Ge", 0.9489, 0.4523, 0.1453], ["Ge", 0.4156, 0.1577, 0.241], ["O", 0.5244, 0.4153, 0.2393], ["Be", 0.8123, 0.2627, 0.1762], ["O", 0.6656, 0.9384, 0.1865], ["O", 0.1391, 0.3632, 0.652], ["O", 0.4732, 0.6356, 0.2631], ["O", 0.3038, 0.5356, 0.8799], ["O", 0.9532, 0.5087, 0.5018], ["O", 0.0992, 0.9287, 0.6054], ["Ge", 0.1155, 0.7971, 0.0111], ["Ge", 0.0222, 0.1631, 0.168], ["O", 0.428, 0.9018, 0.1058], ["O", 0.2046, 0.0407, 0.4547], ["Ge", 0.8595, 0.158, 0.382], ["O", 0.0564, 0.4661, 0.0517], ["O", 0.2583, 0.2151, 0.5631]]}, "structure_after_r2scan": {"lattice_angstrom": [[12.593, -0.219, 0.171], [-0.219, 12.37, -0.083], [0.171, -0.083, 12.088]], "sites_fractional": [["O", 0.9712, 0.9953, 0.8004], ["O", 0.3439, 0.3426, 0.7364], ["O", 0.8275, 0.1462, 0.9103], ["O", 0.7176, 0.5294, 0.3176], ["O", 0.3035, 0.5586, 0.1228], ["O", 0.3095, 0.9316, 0.5997], ["O", 0.8923, 0.5839, 0.1656], ["Ge", 0.9554, 0.4226, 0.7803], ["O", 0.754, 0.1285, 0.1256], ["O", 0.906, 0.2093, 0.2558], ["O", 0.6783, 0.8322, 0.3886], ["O", 0.828, 0.2583, 0.4737], ["O", 0.6495, 0.0236, 0.8198], ["O", 0.7255, 0.737, 0.1895], ["Ge", 0.3048, 0.6146, 0.9922], ["O", 0.0609, 0.8011, 0.1255], ["Ge", 0.2932, 0.4977, 0.4106], ["Ge", 0.4321, 0.9959, 0.5967], ["O", 0.3403, 0.4375, 0.5286], ["O", 0.1773, 0.663, 0.9719], ["O", 0.2375, 0.8851, 0.9755], ["Ge", 0.0554, 0.2661, 0.5951], ["Ge", 0.307, 0.1451, 0.4523], ["Ge", 0.7606, 0.6094, 0.2035], ["Ge", 0.8386, 0.0627, 0.025], ["O", 0.7411, 0.0802, 0.3568], ["Ge", 0.3678, 0.898, 0.2285], ["O", 0.0488, 0.2967, 0.4544], ["O", 0.4558, 0.0768, 0.7168], ["Ge", 0.3737, 0.8559, 0.9788], ["Ge", 0.3305, 0.3927, 0.8716], ["Ge", 0.1205, 0.7936, 0.2535], ["O", 0.0666, 0.8979, 0.3362], ["O", 0.0276, 0.8072, 0.9053], ["O", 0.834, 0.9279, 0.9815], ["O", 0.7188, 0.302, 0.2614], ["Be", 0.1497, 0.6457, 0.4386], ["O", 0.0894, 0.2629, 0.092], ["O", 0.4477, 0.9084, 0.867], ["O", 0.6904, 0.7834, 0.6196], ["Ge", 0.6096, 0.8156, 0.5099], ["O", 0.839, 0.7979, 0.791], ["Ge", 0.7054, 0.3873, 0.8026], ["O", 0.7211, 0.3813, 0.6553], ["O", 0.9348, 0.3284, 0.6607], ["Be", 0.6843, 0.8318, 0.2628], ["O", 0.3295, 0.4447, 0.2869], ["O", 0.8711, 0.3465, 0.1038], ["O", 0.9891, 0.5482, 0.7287], ["Ge", 0.669, 0.0639, 0.2334], ["Ge", 0.0311, 0.4323, 0.4113], ["Ge", 0.0971, 0.3598, 0.9884], ["Be", 0.2022, 0.9579, 0.5614], ["O", 0.1108, 0.1177, 0.2555], ["O", 0.4463, 0.3404, 0.9191], ["O", 0.9608, 0.0725, 0.4298], ["O", 0.6022, 0.3162, 0.048], ["Ge", 0.2726, 0.3508, 0.6192], ["O", 0.4254, 0.0956, 0.4936], ["O", 0.4856, 0.5231, 0.0558], ["Ge", 0.6543, 0.419, 0.2473], ["Ge", 0.4222, 0.5168, 0.1937], ["O", 0.511, 0.7096, 0.4949], ["O", 0.5526, 0.1373, 0.2431], ["O", 0.1542, 0.5033, 0.4271], ["O", 0.029, 0.1376, 0.639], ["Ge", 0.9898, 0.9976, 0.6558], ["Ge", 0.8231, 0.8063, 0.6474], ["O", 0.4962, 0.114, 0.9549], ["O", 0.8849, 0.6958, 0.5864], ["O", 0.037, 0.3469, 0.8592], ["O", 0.6302, 0.4816, 0.8742], ["O", 0.343, 0.0325, 0.2636], ["Ge", 0.5961, 0.4553, 0.0136], ["O", 0.3462, 0.2267, 0.3419], ["Ge", 0.4305, 0.7072, 0.3807], ["O", 0.2288, 0.3372, 0.9537], ["Ge", 0.0813, 0.0322, 0.3665], ["O", 0.6937, 0.4987, 0.1137], ["O", 0.0016, 0.4175, 0.2754], ["Ge", 0.9192, 0.8818, 0.8729], ["O", 0.8711, 0.9363, 0.6051], ["O", 0.4272, 0.8442, 0.3437], ["O", 0.9655, 0.0726, 0.0801], ["O", 0.3931, 0.2244, 0.1183], ["O", 0.1057, 0.6803, 0.3293], ["Ge", 0.9892, 0.6092, 0.5946], ["O", 0.3986, 0.7196, 0.9711], ["O", 0.7851, 0.1545, 0.6781], ["Ge", 0.4859, 0.2426, 0.0095], ["O", 0.1096, 0.6659, 0.5573], ["Ge", 0.7288, 0.1406, 0.8128], ["O", 0.5471, 0.9284, 0.5691], ["O", 0.3065, 0.6416, 0.4255], ["O", 0.8331, 0.4157, 0.8499], ["O", 0.6538, 0.257, 0.8322], ["O", 0.2545, 0.8171, 0.2125], ["Ge", 0.5101, 0.0315, 0.8373], ["Ge", 0.8051, 0.2781, 0.6129], ["Ge", 0.9469, 0.4565, 0.1498], ["Ge", 0.4165, 0.1541, 0.238], ["O", 0.5184, 0.4168, 0.2449], ["Be", 0.8084, 0.2684, 0.1814], ["O", 0.6565, 0.9325, 0.1961], ["O", 0.1372, 0.3691, 0.6535], ["O", 0.4729, 0.6343, 0.265], ["O", 0.3249, 0.5312, 0.874], ["O", 0.948, 0.5009, 0.5023], ["O", 0.0924, 0.9279, 0.5998], ["Ge", 0.129, 0.7911, 0.9974], ["Ge", 0.018, 0.1706, 0.1687], ["O", 0.4326, 0.907, 0.1], ["O", 0.1974, 0.0446, 0.4516], ["Ge", 0.858, 0.1509, 0.3828], ["O", 0.052, 0.4773, 0.0518], ["O", 0.2448, 0.2238, 0.5564]]}, "run_times": ["r²SCAN and HSE06 on the channel's crystal in our DFT code (8 atoms): 8 s on 16 vCPUs (Intel Xeon).", "melt, quench and vibrations of the glass with PET-MAD, 6 runs (116 atoms): 1,809 to 2,325 s each on 4 vCPUs (AMD EPYC).", "r²SCAN relaxation of the glass in our DFT code, 6 runs (116 atoms): 219 to 314 s each on 16 vCPUs (Intel Xeon).", "levels of the glass in our DFT code, once with HSE06 and twice with dielectric-dependent PBE0, 6 runs (116 atoms): 659 to 885 s each on 16 vCPUs (Intel Xeon).", "melt and quench of the insulator on the channel with PET-MAD, 10 runs (290 atoms): 840 to 2,121 s each on 16 vCPUs (AMD EPYC, Intel Xeon).", "r²SCAN relaxation of the stack in our DFT code, 10 runs (386 atoms): 261 to 732 s each on 16 vCPUs (Intel Xeon)."]}